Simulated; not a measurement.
{"formula": "KNaTiS3", "space_group": "Cmcm", "property": "relaxed structure and formation energy", "method": {"name": "r²SCAN+rVV10", "program": "dft"}, "notes": ["A learned potential took the relaxation's first steps, and DFT finished it. No distortion of lower symmetry was looked for, except any that an order of spins or orbitals brings, so the crystal may be unstable against one.", "The hull is built from a list of measured and predicted phases of these elements, in the same method. Most of those were relaxed by a learned potential and then loosely by DFT, which in a few left the potential's cell as it was.", "In our tests the cohesive energies of 22 transition metals missed by 0.4 eV per atom on average, and a compound carries its elements' errors in proportion.", "A label such as S1 counts that element's sites, in the structure's order.", "Our list of phases has no other structure of this formula, so none was compared.", "The gap in r²SCAN+rVV10 is typically 20 to 30% too narrow, by our tests."], "structure": {"cell": {"a": 7.067, "b": 13.02, "c": 6.606}, "sites": [["K", "4c", 0, 0.2385, 0.25], ["Na", "4c", 0, 0.5713, 0.25], ["Ti", "4c", 0, 0.9451, 0.25], ["S", "4c", 0, 0.7757, 0.25], ["S", "8e", 0.2237, 0, 0]], "relaxed_in": "r²SCAN+rVV10", "before_relaxation": {"source": "a calculated one, made by putting other elements into a structure from the Materials Project or the Crystallography Open Database and relaxing it with the learned potential PET-OMat", "space_group": "Cmcm", "cell": {"a": 7.176, "b": 13.372, "c": 6.636}, "sites": [["K", "4c", 0, 0.2312, 0.25], ["Na", "4c", 0, 0.5732, 0.25], ["Ti", "4c", 0, 0.9441, 0.25], ["S", "4c", 0, 0.7777, 0.25], ["S", "8e", 0.2201, 0, 0]]}}, "values": {"formation_energy_eV_per_atom": -1.519, "energy_above_hull_meV_per_atom": 39, "cohesive_energy_eV_per_atom": 4.22, "band_gap_eV": 1.51, "gap_is_direct": false, "least_direct_gap_eV": 1.58, "density_g_per_cm3": 2.25, "volume_Å3_per_atom": 25.33, "magnetic_order": "none", "dimensions_of_bonding": 3, "is_polar": false, "nearest_neighbours_Å": {"Ti–S": 2.21, "Na–S": 2.66, "K–S": 3.31}, "neighbours": {"K": "8 S (2 at 3.31, 2 at 3.57 and 4 at 3.86 Å) and 1 Ti at 3.82 Å [4 more S at 4.26 Å]", "Na": "5 S (1 at 2.66 and 4 at 2.72 Å) [NaS₅ square pyramid]", "Ti": "5 S (1 at 2.21 and 4 at 2.40 Å) [TiS₅ square pyramid]", "S1": "1 Ti at 2.21 Å, 1 Na at 2.66 Å and 4 K (2 at 3.31 and 2 at 3.57 Å)", "S2": "2 Ti at 2.40 Å (97° apart), 2 Na at 2.72 Å and 2 K at 3.86 Å"}, "shortest_distances_of_other_pairs_Å": {"Ti–Ti": 3.6, "Na–Na": 3.79, "Na–Ti": 3.9}, "lowest_mixture_of_other_formulas": [{"formula": "K2TiS3", "space_group": "C2/c", "share_of_atoms": 0.5, "formation_energy_eV_per_atom": -1.601, "structure_is_from": "the Materials Project"}, {"formula": "Na2TiS3", "space_group": "C2/m", "share_of_atoms": 0.5, "formation_energy_eV_per_atom": -1.516, "structure_is_by_analogy": true}], "energy_above_that_mixture_meV_per_atom": 39}, "notes_on_the_results": {"notes": ["Through its 5 S, Na shares edges with 2 Na and 2 Ti, and corners with 5 Ti. Through its 5 S, Ti shares edges with 2 Na and 2 Ti, and corners with 5 Na. That count leaves out K.", "The formation energy is relative to bcc K, bcc Na, ω-Ti (lower in r²SCAN+rVV10 than its usual form) and orthorhombic S₈.", "No moments survive from a start with parallel spins.", "The band gap is indirect, from a point near k = (0.5, 0, 0) to Γ. The least direct gap lies at Γ. Here k is in the reciprocal axes of the conventional cell."], "on_the_method": {"known_error": "On compounds with a large volume per atom in our tests, it missed measured formation enthalpies by 0.06 eV per atom and volumes by 1.7% on average. Its competing phases and elements may have used any of our builds. Put on one zero, their energies agreed within 0.13 meV per atom in nine of ten, but about one magnetic run in fifty ended in another state."}}, "run_times": {"relaxation_and_ground_state": ["The learned potential PET-MAD, first guess at the structure, which DFT may not use (12 atoms): 16 s on 4 vCPUs (AMD EPYC).", "r²SCAN+rVV10 single point, 2 runs (12 atoms): 9 s (128 k-points) and 18 s (36 k-points, spin-polarised) on 4 vCPUs.", "r²SCAN+rVV10 relaxation (12 atoms, 36 k-points, 7 steps): 25 s on 4 vCPUs (Intel Xeon).", "r²SCAN+rVV10 single point with band energies (12 atoms, 36 k-points, bands at 63 k-points): 12 s on 16 vCPUs (Intel Xeon).", "r²SCAN+rVV10 single point with band energies (12 atoms, 36 k-points, bands at 11 k-points): 6 s on 4 vCPUs (AMD EPYC).", "Together these used 8.1 vCPU-minutes."]}}